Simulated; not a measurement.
{"material": "amorphous SiO₂/largely crystalline HfO₂ with an oxide layer of 75% Sr and 25% Zr", "family": "dipole layers between amorphous silica and largely crystalline hafnia", "design": {"dopant": "Sr", "codopant": "Zr", "share": 25}, "added_cations_1e14_per_cm2": {"Sr": 5.44, "Zr": 1.81}, "method": "Learned potentials made this structure. NEP89 quenched the two films, and PET-MAD relaxed them, and then, with every mass set to 25 u, melted the middle of the stack at 5000 K, held it at 3200 K for 4.5 ps, cooled it to 1400 K in 9 ps and then to 100 K, and relaxed it. r²SCAN at 500 eV (PAW, Γ point, dipole correction) then relaxed it for up to 12 steps, towards 0.12 eV/Å. Atoms tagged 0 stayed where the potentials put them, and those tagged 2 moved as one body. The undoped stacks' and crystalline oxides' values were calculated beforehand in the DFT code, with the same PAW files. A threshold shift is the vacuum step of a blank, which is the same stack with a layer of HfO₂, less this stack's.", "check_against_measurements": "This method missed its check: for six elements, differences between mean shifts were 0.32 V off, where 0.25 was allowed and predicting no change gives 0.44. That supports a large change's direction, and not its size. The other quantities are unchecked. Measured with Sr alone, in other stacks: the most negative of five caps of unknown dose (Kirsch et al., Applied Physics Letters, 2008), whose shifts were 0.25 to 0.6 V in size (Sivasubramani et al., VLSI Symposium 2007). No measured shift was compared for Zr.", "limits": "There is no silicon channel, gate metal or fixed charge, and the layer was put at the interface by hand. The potentials have no explicit long-range electrostatics. PET-MAD's energies favour large dipoles more than r²SCAN's do, so it probably exaggerates differences between layers. The slab's free faces can set its gap. The melt's height is fixed by an assumed volume for each oxide, which the added thickness mostly repeats.", "note": "This is one small glass. Its step scatters from glass to glass by 0.6 to 1.2 V, depending on the layer, so only the mean of many is a prediction. A state's shares are as the DFT code divides it among the atoms, and another division would give other shares.", "zero_of_the_shifts": "The blank only adds HfO₂ to HfO₂, which should shift nothing, yet its vacuum step lies 0.26 ± 0.05 V from that of the stack with no layer, for an unknown cause. So the zero of these shifts is unsure by about that much, and those from the blank were mostly more negative than the measured ones.", "threshold_shift_of_all_cells_V": {"mean": -1.057, "standard_error": 0.075, "cells": 128, "mean_from_the_stack_with_no_layer": -0.793}, "r2SCAN": {"vacuum_step_hafnia_less_silica_eV": -1.778, "slab_gap_eV": 3.415, "highest_filled_state_shares": {"O": 0.94, "Si": 0.04, "Hf": 0.0, "Sr": 0.02, "Zr": 0.0}, "lowest_empty_state_shares": {"O": 0.39, "Si": 0.0, "Hf": 0.61, "Sr": 0.0, "Zr": 0.0}, "threshold_shift_V": 0.156, "largest_force_left_eV_per_angstrom": 0.165, "dopants": {"Sr": {"effective_coordination_number": 5.68, "oxygen_bond_angstrom": 2.552, "share_of_its_oxygens_on_Si": 0.6, "share_of_its_oxygens_on_Hf": 0.52}, "Zr": {"effective_coordination_number": 4.94, "oxygen_bond_angstrom": 2.065, "share_of_its_oxygens_on_Si": 0.4, "share_of_its_oxygens_on_Hf": 0.6}}, "Si_O_Si_bridges": 41, "oxygens_on_one_Si": 14, "O_O_bonds": 0}, "structure_from_the_learned_potentials": {"cell_angstrom": [10.5, 10.5, 29.0], "elements": "O Si O Si O O O Si Si Si Si O O O O O O O Si O O O O O O O O Si Si O O O Si Si Si Si O O O O O Si O Si Si O O Si O O O Si Si Si O O Si O O O O O O O O O O Si Si O O Si O O O O Hf O Hf O Hf O O O O O O O Hf O O O O Hf O Hf Hf Hf Hf Hf O O O O O O O O Hf Hf O O O O O O O O Hf Hf O O Hf O Hf O O Hf O Hf O Hf O O Hf O Hf O Hf Hf O Hf O O Sr Zr O Zr O Sr O Sr O Sr O O Sr O O Sr O O", "tags": "111000110111011110001100110111010010110011110001111000000001000001000001122112111111121221121221221122221211112111222112122222222112112122121122111111111111111111", "positions_angstrom": [[8.516, 4.393, 12.321], [2.911, 2.487, 13.275], [8.486, 2.063, 13.652], [8.991, 2.382, 6.338], [5.299, 9.043, 7.237], [9.316, 6.219, 5.252], [1.448, 2.009, 13.735], [8.613, 4.342, 16.583], [4.609, 7.704, 7.82], [1.641, 4.001, 11.137], [8.173, 3.639, 13.722], [1.831, 9.22, 8.587], [9.418, 9.768, 7.6], [7.84, 2.95, 16.811], [6.844, 5.809, 9.791], [2.712, 2.929, 11.684], [4.309, 5.124, 9.524], [3.86, 3.095, 8.126], [1.38, 1.75, 6.697], [6.755, 5.609, 5.245], [3.345, 3.906, 14.105], [4.842, 7.658, 9.408], [10.026, 8.776, 5.251], [5.055, 3.831, 5.986], [6.618, 3.886, 14.096], [8.904, 0.487, 9.866], [8.08, 2.36, 7.692], [3.049, 6.689, 12.092], [9.032, 3.9, 10.843], [1.936, 5.413, 11.943], [10.437, 7.407, 7.45], [8.044, 2.811, 10.172], [5.292, 5.45, 5.918], [2.692, 6.386, 6.269], [2.332, 0.236, 8.986], [8.342, 5.941, 8.878], [4.61, 6.419, 11.603], [9.35, 5.194, 9.881], [0.071, 2.704, 6.61], [8.96, 0.892, 5.634], [1.849, 4.219, 9.571], [0.737, 8.974, 14.866], [0.094, 3.408, 11.252], [1.449, 8.814, 10.138], [9.948, 10.167, 6.101], [8.339, 5.241, 7.437], [8.464, 3.611, 5.419], [7.904, 1.384, 9.048], [9.129, 4.316, 14.98], [2.299, 7.831, 11.103], [4.13, 1.491, 13.599], [4.161, 2.634, 6.603], [5.199, 0.071, 7.752], [8.218, 5.172, 5.818], [0.951, 0.298, 6.099], [2.693, 2.35, 5.932], [10.4, 7.28, 5.819], [2.547, 5.174, 7.362], [3.906, 0.121, 8.73], [10.38, 8.42, 9.923], [8.208, 7.57, 8.719], [5.4, 6.366, 7.285], [3.919, 6.022, 5.235], [6.625, 0.3, 8.46], [1.715, 1.569, 8.26], [1.756, 10.45, 10.557], [4.995, 1.237, 6.626], [9.597, 8.398, 8.45], [3.162, 4.442, 8.69], [3.12, 7.67, 7.163], [1.366, 6.71, 5.417], [5.304, 6.247, 10.107], [4.938, 0.829, 17.987], [1.685, 9.678, 23.761], [1.686, 6.18, 23.765], [9.886, 4.468, 17.669], [3.809, 4.413, 19.642], [1.684, 2.678, 23.761], [6.148, 9.655, 17.598], [10.455, 2.773, 20.077], [3.765, 0.822, 19.67], [2.153, 4.449, 18.37], [2.508, 9.67, 20.016], [5.27, 6.228, 20.121], [10.365, 7.733, 18.108], [4.09, 4.431, 21.752], [4.785, 9.376, 16.005], [9.34, 4.436, 21.75], [2.836, 7.929, 23.337], [2.785, 6.323, 19.747], [10.035, 9.66, 19.943], [9.344, 7.928, 21.752], [0.38, 9.66, 16.39], [2.833, 0.929, 23.334], [6.611, 0.931, 21.948], [1.498, 6.372, 18.167], [0.25, 9.678, 22.232], [5.501, 6.18, 22.236], [3.812, 8.091, 19.662], [9.096, 7.724, 19.636], [9.337, 0.935, 21.749], [1.365, 4.431, 21.947], [9.376, 9.682, 23.7], [9.374, 2.683, 23.701], [10.495, 6.13, 20.067], [9.378, 6.18, 23.707], [5.171, 9.661, 20.073], [7.384, 10.006, 16.125], [0.983, 9.701, 18.348], [9.24, 4.447, 19.682], [6.615, 4.432, 21.946], [2.777, 2.607, 19.81], [10.242, 1.069, 18.145], [2.33, 6.259, 16.375], [4.086, 0.93, 21.751], [6.937, 6.18, 23.764], [4.127, 9.681, 23.709], [2.353, 9.137, 14.902], [6.244, 2.456, 18.161], [8.082, 0.931, 23.333], [5.217, 2.663, 16.266], [4.127, 6.178, 23.705], [8.086, 7.929, 23.336], [1.37, 7.93, 21.945], [2.833, 4.428, 23.335], [6.934, 2.682, 23.762], [6.617, 7.929, 21.947], [5.497, 2.681, 22.235], [6.936, 9.679, 23.762], [8.966, 1.158, 19.632], [2.291, 0.771, 18.123], [5.498, 9.679, 22.236], [7.91, 2.97, 19.491], [7.345, 0.627, 18.664], [0.248, 2.681, 22.232], [7.563, 8.184, 18.374], [8.084, 4.431, 23.335], [1.362, 0.93, 21.945], [1.286, 2.586, 18.275], [0.25, 6.181, 22.236], [5.253, 2.596, 20.031], [6.319, 6.278, 18.331], [4.092, 7.936, 21.754], [4.124, 2.68, 23.704], [8.714, 7.985, 16.071], [3.652, 7.696, 15.652], [2.444, 8.239, 17.972], [4.992, 4.304, 15.178], [5.324, 4.464, 18.205], [10.017, 1.355, 15.504], [5.11, 6.193, 15.753], [6.322, 1.06, 14.533], [7.923, 5.984, 19.63], [10.255, 0.868, 11.96], [1.371, 2.671, 16.382], [10.394, 9.935, 13.886], [3.136, 0.84, 15.802], [5.045, 7.809, 18.017], [0.184, 7.454, 14.845], [1.188, 5.172, 14.559], [3.141, 6.955, 13.666], [7.713, 5.669, 16.838]]}, "structure_after_r2SCAN": {"cell_angstrom": [10.5, 10.5, 29.0], "elements": "O Si O Si O O O Si Si Si Si O O O O O O O Si O O O O O O O O Si Si O O O Si Si Si Si O O O O O Si O Si Si O O Si O O O Si Si Si O O Si O O O O O O O O O O Si Si O O Si O O O O Hf O Hf O Hf O O O O O O O Hf O O O O Hf O Hf Hf Hf Hf Hf O O O O O O O O Hf Hf O O O O O O O O Hf Hf O O Hf O Hf O O Hf O Hf O Hf O O Hf O Hf O Hf Hf O Hf O O Sr Zr O Zr O Sr O Sr O Sr O O Sr O O Sr O O", "tags": "111000110111011110001100110111010010110011110001111000000001000001000001122112111111121221121221221122221211112111222112122222222112112122121122111111111111111111", "positions_angstrom": [[8.299, 4.188, 12.253], [2.6, 2.274, 13.006], [7.789, 1.766, 13.375], [8.991, 2.382, 6.338], [5.299, 9.043, 7.237], [9.316, 6.219, 5.252], [1.082, 1.966, 13.399], [7.938, 3.883, 16.346], [4.609, 7.704, 7.82], [1.522, 3.94, 10.993], [7.62, 3.356, 13.486], [1.827, 9.221, 8.57], [9.418, 9.768, 7.6], [7.3, 2.456, 16.697], [6.818, 5.821, 9.797], [2.591, 2.822, 11.455], [4.286, 5.113, 9.546], [3.86, 3.095, 8.126], [1.38, 1.75, 6.697], [6.755, 5.609, 5.245], [3.034, 3.568, 13.996], [4.826, 7.653, 9.41], [10.026, 8.776, 5.251], [5.055, 3.831, 5.986], [6.102, 3.821, 13.785], [8.89, 0.459, 9.787], [8.08, 2.36, 7.692], [2.941, 6.59, 12.024], [8.91, 3.823, 10.786], [1.86, 5.312, 11.828], [10.437, 7.407, 7.45], [7.917, 2.74, 10.117], [5.292, 5.45, 5.918], [2.692, 6.386, 6.269], [2.327, 0.234, 8.99], [8.342, 5.941, 8.878], [4.542, 6.405, 11.598], [9.285, 5.149, 9.895], [0.071, 2.704, 6.61], [8.96, 0.892, 5.634], [1.771, 4.211, 9.451], [-0.079, 8.531, 14.594], [-0.023, 3.367, 11.167], [1.434, 8.807, 10.117], [9.948, 10.167, 6.101], [8.339, 5.241, 7.437], [8.464, 3.611, 5.419], [7.871, 1.368, 9.013], [8.534, 3.901, 14.809], [2.249, 7.773, 11.052], [3.575, 1.06, 13.281], [4.161, 2.634, 6.603], [5.199, 0.071, 7.752], [8.218, 5.172, 5.818], [0.951, 0.298, 6.099], [2.693, 2.35, 5.932], [10.4, 7.28, 5.819], [2.547, 5.174, 7.362], [3.906, 0.121, 8.73], [10.365, 8.424, 9.919], [8.208, 7.57, 8.719], [5.4, 6.366, 7.285], [3.919, 6.022, 5.235], [6.625, 0.3, 8.46], [1.715, 1.569, 8.26], [1.746, 10.428, 10.556], [4.995, 1.237, 6.626], [9.597, 8.398, 8.45], [3.162, 4.442, 8.69], [3.12, 7.67, 7.163], [1.366, 6.71, 5.417], [5.277, 6.243, 10.121], [4.074, 0.424, 17.65], [0.675, 9.197, 23.402], [0.676, 5.699, 23.407], [9.166, 4.203, 17.432], [2.903, 3.915, 19.244], [0.674, 2.197, 23.403], [5.327, 9.244, 17.204], [9.518, 2.304, 19.7], [2.844, 0.358, 19.289], [1.355, 3.907, 17.898], [1.539, 9.207, 19.645], [4.283, 5.743, 19.681], [9.434, 7.204, 17.771], [3.08, 3.95, 21.393], [4.032, 9.08, 15.627], [8.33, 3.955, 21.392], [1.826, 7.448, 22.978], [1.805, 5.809, 19.351], [9.08, 9.153, 19.606], [8.334, 7.447, 21.394], [-0.588, 9.113, 16.1], [1.823, 0.448, 22.976], [5.601, 0.45, 21.59], [0.57, 5.815, 17.742], [-0.76, 9.197, 21.873], [4.491, 5.699, 21.878], [2.824, 7.609, 19.307], [8.145, 7.22, 19.26], [8.327, 0.454, 21.39], [0.355, 3.95, 21.588], [8.367, 9.201, 23.341], [8.365, 2.202, 23.343], [9.496, 5.651, 19.772], [8.368, 5.699, 23.349], [4.193, 9.196, 19.75], [6.675, 9.54, 15.776], [0.066, 9.2, 18.023], [8.26, 3.987, 19.362], [5.605, 3.951, 21.587], [1.827, 2.122, 19.476], [9.376, 0.535, 17.86], [1.517, 5.78, 16.021], [3.077, 0.449, 21.393], [5.928, 5.699, 23.406], [3.118, 9.2, 23.351], [1.525, 8.682, 14.776], [5.428, 1.983, 17.862], [7.072, 0.45, 22.975], [4.842, 2.135, 15.848], [3.118, 5.697, 23.346], [7.077, 7.448, 22.977], [0.36, 7.449, 21.587], [1.823, 3.947, 22.977], [5.924, 2.201, 23.404], [5.608, 7.448, 21.589], [4.487, 2.2, 21.877], [5.926, 9.198, 23.404], [8.074, 0.682, 19.313], [1.407, 0.288, 17.711], [4.488, 9.198, 21.878], [6.961, 2.458, 19.294], [6.485, 0.147, 18.307], [-0.762, 2.2, 21.874], [6.621, 7.671, 17.938], [7.075, 3.95, 22.976], [0.352, 0.448, 21.586], [0.373, 2.085, 17.926], [-0.76, 5.7, 21.877], [4.297, 2.157, 19.675], [5.334, 5.87, 17.867], [3.082, 7.455, 21.396], [3.114, 2.199, 23.345], [7.856, 7.374, 15.648], [2.894, 7.352, 15.567], [1.503, 7.737, 17.612], [4.624, 3.972, 15.121], [4.427, 3.936, 17.743], [8.836, 0.703, 15.417], [4.487, 5.867, 15.848], [5.644, 0.443, 14.046], [6.952, 5.491, 19.195], [10.007, 0.734, 11.867], [0.283, 2.15, 16.017], [9.783, 9.646, 13.619], [2.25, 0.47, 15.362], [4.066, 7.5, 17.672], [-0.63, 7.026, 14.437], [0.536, 4.404, 14.325], [2.987, 6.825, 13.592], [6.839, 5.062, 16.481]]}, "run_times": ["melt and quench of 2 cells with the learned potential PET-MAD, 64 runs (162 atoms): 3,407 to 6,170 s each on 4 vCPUs (AMD EPYC).", "r²SCAN relaxation, 128 runs (162 atoms): 111 to 1,262 s each on 16 vCPUs (AMD EPYC, Intel Xeon).", "HSE06 single point, 4 runs (162 atoms): 439 to 702 s each on 16 vCPUs (AMD EPYC)."]}